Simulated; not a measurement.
{"formula": "La2Ga3Si", "space_group": "P-6m2", "property": "Bader charges", "method": {"name": "r²SCAN, with Bader's analysis of the density", "program": "our DFT code", "known_error": "In our tests on over 100 crystals, our DFT code's and VASP's mean charges of an element differed by 0.01 e in the median, and by about 0.3 e at most, in perchlorates, where our DFT code's match a calculation with all the electrons."}, "notes": ["Sites are numbered by element in the order of the structure's list, and are given only where an element's atoms differ by 0.05 e or more.", "A Bader charge is not an oxidation state: in a salt it's usually smaller, and in an alloy it also counts how the atoms share the space.", "Our own script averages the atoms' charges, and gives any maximum of the density on a bond between two like atoms of a non-metal or metalloid to those atoms.", "Electrons between the atoms, as in an electride, count as an atom's unless the density has a maximum there."], "structure": {"cell": {"a": 4.238, "c": 8.939}, "sites": [["La", "2g", 0, 0, 0.2516], ["Ga", "1c", "1/3", "2/3", 0], ["Ga", "1d", "1/3", "2/3", 0.5], ["Ga", "1e", "2/3", "1/3", 0], ["Si", "1f", "2/3", "1/3", 0.5]], "relaxed_in": "r²SCAN", "starting_structure": "a calculated one, made by putting other elements into a structure from the Materials Project or the Crystallography Open Database and relaxing it with the learned potential PET-OMat"}, "values": {"mean_charges_e": {"La": 1.43, "Ga": -0.65, "Si": -0.9}, "charges_of_unlike_sites_e": {"Ga1": -0.72, "Ga2": -0.52, "Ga3": -0.71}, "mean_basin_volumes_Å3": {"La": 23.8, "Ga": 22.4, "Si": 24.3}}, "ground_state": {"method": "r²SCAN", "program": "our DFT code", "energy_above_hull_meV_per_atom": 13, "magnetic_order": "none"}, "notes_on_the_results": {"notes": ["The remaining notes are on the crystal's structure and ground state.", "The crystal lies 13 meV per atom above another structure of this formula, one from Alexandria in space group Pmm2."]}, "run_times": {"this_property": ["Our DFT code, r²SCAN single point with Bader charges (6 atoms, 864 k-points): 39 s on 4 vCPUs (Intel Xeon)."]}}